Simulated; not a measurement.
{"formula": "NaAlGe", "space_group": "P4/nmm", "property": "sound speeds, the Debye temperature, and rough estimates of the thermal conductivity", "method": {"name": "Christoffel's equation for sound, starting from the crystal as relaxed in vdW-DF2", "program": "VASP 6.6.1", "run_in": "vdW-DF2", "by_quantity": ["Debye temperature, longitudinal speed of sound, transverse speed of sound: vdW-DF2, from the elastic constants"], "in_general": "The elastic constants, from strained cells in the ground state's own method, give the speeds and the Debye temperature. Cahill's model gives the conductivity of a glass, and Slack's formula a rough one for the crystal, with no scattering calculated and the anharmonicity guessed from Poisson's ratio. In our test on 51 measured crystals, with r²SCAN's elastic constants, Slack's was typically off by a factor of 2.6, either way. The ground state's own program gives the stresses. Our own scripts fit the elastic constants to them, and apply the published formulas."}, "values": {"longitudinal_sound_speed_of_a_polycrystal_in_km/s": 4.17, "shear_sound_speed_of_a_polycrystal_in_km/s": 2.29, "Debye_mean_of_the_sound_speeds_in_km/s": 2.52, "highest_sound_speed_in_any_direction_in_km/s": 4.74, "lowest_sound_speed_in_any_direction_in_km/s": 1.71, "acoustic_impedance_of_a_polycrystal_in_MRayl": 12.4, "Debye_temperature_from_the_elastic_constants_in_K": 265, "least_lattice_thermal_conductivity_at_300_K_by_Cahill's_model_in_W/(m_K)": 0.57, "lattice_thermal_conductivity_at_300_K_by_Slack's_formula_in_W/(m_K)": null}, "structure": {"origin_choice": 2, "cell": {"a": 4.27, "c": 7.498}, "sites": [["Na", "2c", 0.25, 0.25, 0.3643], ["Al", "2a", 0.75, 0.25, 0], ["Ge", "2c", 0.25, 0.25, 0.7821]], "relaxed_in": "vdW-DF2", "starting_structure": "a measured one from the Crystallography Open Database"}, "notes_on_the_results": {"notes": ["Sound, from the elastic constants by VASP's vdW-DF2: in a polycrystal 4.17 km/s lengthwise and 2.29 in shear, from a bulk modulus of 31.0 GPa, a shear modulus of 15.6 GPa and a density of 2.98 g/cm³. Its acoustic impedance is 12.4 MRayl.", "The three waves' speeds in km/s are 4.74, 2.11 and 1.71 along a; 4.40, 2.11 and 2.11 along c. Over all directions they range from 1.71 to 4.74.", "Debye temperature: 265 K, from a mean speed of 2.52 km/s, which is over the single crystal's directions and weights the slowest waves most.", "Cahill's model gives 0.57 W/(m K) at 300 K for the conductivity that its lattice would have as a glass, which is roughly the least that it could have.", "In vdW-DF2 it is a metal, whose electrons carry and scatter heat, so Slack's estimate is left out."]}, "run_times": {"this_calculation": ["The learned potential PET-OMat, finite-difference Hessian to precondition DFT's relaxation, 4 runs (6 atoms): 9 to 10 s each on 4 vCPUs (Intel Xeon), summing to 37 s.", "VASP, vdW-DF2 relaxation in a fixed cell for the elastic constants, 4 runs (6 atoms, 2,304 k-points): from 4.3 min (3 steps) to 22 min (4 steps) on 16 vCPUs, summing to 46 min.", "Together these used 12 vCPU-hours."]}}